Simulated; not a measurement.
{"series": "A free film of a compound in the phase antipolar orthorhombic (Pbca) with (001) faces, 6 layers of cations thick, at -1.5% biaxial strain, bare", "what_changes": "the compound", "about": "These values are gathered from the members' own records, and the series may have further members that aren't given here. A pair of members is compared in the methods that have both. The methods disagree on it if two put it in opposite orders, each by more than any stated margin, and it's otherwise too close to tell if one is within that margin. Signs are counted likewise. A percentage is null where the mean size is within the margin. Agreement between methods doesn't show that they're right.", "quantities": [{"quantity": "the mean surface energy of its two faces, in J/m²", "methods_and_checks": ["Single points, in VASP unless another code is named, on r²SCAN+rVV10 structures that the learned potential PET-MAD searched, at 0 K with static nuclei. One-shot HSE06 is HSE06's energy and levels on r²SCAN+rVV10's orbitals, without self-consistency. r²SCAN+rVV10's bare surface energies, as means over Wulff shapes, against 17 measured on oxides, nearly all by calorimetry on powders: 28% off on average (our mark is 25%), and 7 are too large in size; the changes between them are 79% off (mark 50%), and 37 of 49 go the right way. This missed our marks. The measurements disagree too: monoclinic ZrO2 has 3.45 J/m² by its heat of solution (Radha et al., 2009), and 1.93 by that of adsorbing water (Drazin and Castro, 2015). r²SCAN+rVV10's shifts of the outer atoms, against 18 from diffraction on TiO2, Al2O3, MgO and ZnO: 64% off on average (our mark is 40%), and 12 are too large in size; 16 of 18 have the right sign. This missed our marks. A search with twice the effort, from another seed, found a lower form, by over 0.02 J/m², in 0 of 40 bare films that keep their phase. The largest gain was 0.00 J/m², or 0% of their mean surface energy. The records give the forms so found, but a film with no such start may have missed as much."], "members": [{"member": "HfO2", "note": "A film that we count as having left this phase is 0.16 J/m² lower in r²SCAN+rVV10. Any faces with which it leaves its phase are passed over, so its faces needn't be those that it has at other thicknesses. It was cut through a plane of cations, which left at least one face grooved or stepped, with its outer plane only partly filled. Its layers here are equal groups of cations in order of their heights as cut, and one may span two planes.", "r²SCAN+rVV10": 2.264, "r²SCAN": 1.969, "PBEsol": 1.812, "LDA": 2.072, "one-shot HSE06": 1.801}, {"member": "ZrO2", "note": "A film that we count as having left this phase is 0.16 J/m² lower in r²SCAN+rVV10. Any faces with which it leaves its phase are passed over, so its faces needn't be those that it has at other thicknesses. It was cut through a plane of cations, which left at least one face grooved or stepped, with its outer plane only partly filled. Its layers here are equal groups of cations in order of their heights as cut, and one may span two planes.", "r²SCAN+rVV10": 2.02, "r²SCAN": 1.748, "PBEsol": 1.606, "LDA": 1.868, "one-shot HSE06": 1.616}, {"member": "Hf0.5Zr0.5O2", "note": "A film that we count as having left this phase is 0.16 J/m² lower in r²SCAN+rVV10. Any faces with which it leaves its phase are passed over, so its faces needn't be those that it has at other thicknesses. It was cut through a plane of cations, which left at least one face grooved or stepped, with its outer plane only partly filled. Its layers here are equal groups of cations in order of their heights as cut, and one may span two planes.", "r²SCAN+rVV10": 2.134, "r²SCAN": 1.851, "PBEsol": 1.703, "LDA": 1.964, "one-shot HSE06": 1.703}], "agreement": {"margin": 0.02, "all methods": {"on_each_member's_sign": {"agree": 3, "disagree": 0}, "on_each_pair's_order": {"agree": 3, "disagree": 0}}, "r²SCAN against r²SCAN+rVV10": {"on_each_member's_sign": {"agree": 3, "disagree": 0}, "on_each_pair's_order": {"agree": 3, "disagree": 0}, "mean_difference": -0.283, "mean_absolute_difference_as_percent_of_the_mean_size": 13.2, "mean_absolute_difference_in_changes_between_members_as_percent_of_their_mean_size": 9.4}, "PBEsol against r²SCAN+rVV10": {"on_each_member's_sign": {"agree": 3, "disagree": 0}, "on_each_pair's_order": {"agree": 3, "disagree": 0}, "mean_difference": -0.432, "mean_absolute_difference_as_percent_of_the_mean_size": 20.2, "mean_absolute_difference_in_changes_between_members_as_percent_of_their_mean_size": 15.6}, "LDA against r²SCAN+rVV10": {"on_each_member's_sign": {"agree": 3, "disagree": 0}, "on_each_pair's_order": {"agree": 3, "disagree": 0}, "mean_difference": -0.171, "mean_absolute_difference_as_percent_of_the_mean_size": 8.0, "mean_absolute_difference_in_changes_between_members_as_percent_of_their_mean_size": 16.4}, "one-shot HSE06 against r²SCAN+rVV10": {"on_each_member's_sign": {"agree": 3, "disagree": 0}, "on_each_pair's_order": {"agree": 3, "disagree": 0}, "mean_difference": -0.433, "mean_absolute_difference_as_percent_of_the_mean_size": 20.2, "mean_absolute_difference_in_changes_between_members_as_percent_of_their_mean_size": 24.2}}}, {"quantity": "the film's energy over the compound's usual crystal, in meV per cation", "methods_and_checks": ["Single points, in VASP unless another code is named, on r²SCAN+rVV10 structures that the learned potential PET-MAD searched, at 0 K with static nuclei. One-shot HSE06 is HSE06's energy and levels on r²SCAN+rVV10's orbitals, without self-consistency. r²SCAN+rVV10's bare surface energies, as means over Wulff shapes, against 17 measured on oxides, nearly all by calorimetry on powders: 28% off on average (our mark is 25%), and 7 are too large in size; the changes between them are 79% off (mark 50%), and 37 of 49 go the right way. This missed our marks. The measurements disagree too: monoclinic ZrO2 has 3.45 J/m² by its heat of solution (Radha et al., 2009), and 1.93 by that of adsorbing water (Drazin and Castro, 2015). r²SCAN+rVV10's shifts of the outer atoms, against 18 from diffraction on TiO2, Al2O3, MgO and ZnO: 64% off on average (our mark is 40%), and 12 are too large in size; 16 of 18 have the right sign. This missed our marks. A search with twice the effort, from another seed, found a lower form, by over 0.02 J/m², in 0 of 40 bare films that keep their phase. The largest gain was 0.00 J/m², or 0% of their mean surface energy. The records give the forms so found, but a film with no such start may have missed as much."], "members": [{"member": "HfO2", "note": "A film that we count as having left this phase is 0.16 J/m² lower in r²SCAN+rVV10. Any faces with which it leaves its phase are passed over, so its faces needn't be those that it has at other thicknesses. It was cut through a plane of cations, which left at least one face grooved or stepped, with its outer plane only partly filled. Its layers here are equal groups of cations in order of their heights as cut, and one may span two planes.", "r²SCAN+rVV10": 643.2, "r²SCAN": 592.7, "PBEsol": 542.1, "LDA": 575.0, "one-shot HSE06": 555.6}, {"member": "ZrO2", "note": "A film that we count as having left this phase is 0.16 J/m² lower in r²SCAN+rVV10. Any faces with which it leaves its phase are passed over, so its faces needn't be those that it has at other thicknesses. It was cut through a plane of cations, which left at least one face grooved or stepped, with its outer plane only partly filled. Its layers here are equal groups of cations in order of their heights as cut, and one may span two planes.", "r²SCAN+rVV10": 584.4, "r²SCAN": 536.1, "PBEsol": 485.6, "LDA": 521.6, "one-shot HSE06": 504.3}, {"member": "Hf0.5Zr0.5O2", "note": "A film that we count as having left this phase is 0.16 J/m² lower in r²SCAN+rVV10. Any faces with which it leaves its phase are passed over, so its faces needn't be those that it has at other thicknesses. It was cut through a plane of cations, which left at least one face grooved or stepped, with its outer plane only partly filled. Its layers here are equal groups of cations in order of their heights as cut, and one may span two planes.", "r²SCAN+rVV10": 611.5, "r²SCAN": 562.0, "PBEsol": 512.1, "LDA": 546.6, "one-shot HSE06": 528.2}], "agreement": {"margin": 3.0, "all methods": {"on_each_member's_sign": {"agree": 3, "disagree": 0}, "on_each_pair's_order": {"agree": 3, "disagree": 0}}, "r²SCAN against r²SCAN+rVV10": {"on_each_member's_sign": {"agree": 3, "disagree": 0}, "on_each_pair's_order": {"agree": 3, "disagree": 0}, "mean_difference": -49.4, "mean_absolute_difference_as_percent_of_the_mean_size": 8.1, "mean_absolute_difference_in_changes_between_members_as_percent_of_their_mean_size": 3.7}, "PBEsol against r²SCAN+rVV10": {"on_each_member's_sign": {"agree": 3, "disagree": 0}, "on_each_pair's_order": {"agree": 3, "disagree": 0}, "mean_difference": -99.8, "mean_absolute_difference_as_percent_of_the_mean_size": 16.3, "mean_absolute_difference_in_changes_between_members_as_percent_of_their_mean_size": 3.9}, "LDA against r²SCAN+rVV10": {"on_each_member's_sign": {"agree": 3, "disagree": 0}, "on_each_pair's_order": {"agree": 3, "disagree": 0}, "mean_difference": -65.3, "mean_absolute_difference_as_percent_of_the_mean_size": 10.7, "mean_absolute_difference_in_changes_between_members_as_percent_of_their_mean_size": 9.2}, "one-shot HSE06 against r²SCAN+rVV10": {"on_each_member's_sign": {"agree": 3, "disagree": 0}, "on_each_pair's_order": {"agree": 3, "disagree": 0}, "mean_difference": -83.7, "mean_absolute_difference_as_percent_of_the_mean_size": 13.6, "mean_absolute_difference_in_changes_between_members_as_percent_of_their_mean_size": 12.8}}}, {"quantity": "the film's gap, in eV", "methods_and_checks": ["Single points, in VASP unless another code is named, on r²SCAN+rVV10 structures that the learned potential PET-MAD searched, at 0 K with static nuclei. One-shot HSE06 is HSE06's energy and levels on r²SCAN+rVV10's orbitals, without self-consistency. The crystals' ionisation energies in HSE06, one-shot or self-consistent, against 9 from photoemission on oxides and GaN: 7% off on average (our mark is 10%), and 3 are too large in size; the changes between them are 71% off (mark 50%), and 24 of 27 go the right way. This missed our marks. A search with twice the effort, from another seed, found a lower form, by over 0.02 J/m², in 0 of 40 bare films that keep their phase. The largest gain was 0.00 J/m², or 0% of their mean surface energy. The records give the forms so found, but a film with no such start may have missed as much. One-shot gaps are wider than self-consistent ones by 10% in TiO2, 32% in CeO2, and within 5% of them in our other compounds that had both."], "members": [{"member": "HfO2", "note": "A film that we count as having left this phase is 0.16 J/m² lower in r²SCAN+rVV10. Any faces with which it leaves its phase are passed over, so its faces needn't be those that it has at other thicknesses. It was cut through a plane of cations, which left at least one face grooved or stepped, with its outer plane only partly filled. Its layers here are equal groups of cations in order of their heights as cut, and one may span two planes.", "r²SCAN+rVV10": 4.09, "one-shot HSE06": 5.28}, {"member": "ZrO2", "note": "A film that we count as having left this phase is 0.16 J/m² lower in r²SCAN+rVV10. Any faces with which it leaves its phase are passed over, so its faces needn't be those that it has at other thicknesses. It was cut through a plane of cations, which left at least one face grooved or stepped, with its outer plane only partly filled. Its layers here are equal groups of cations in order of their heights as cut, and one may span two planes.", "r²SCAN+rVV10": 3.8, "one-shot HSE06": 4.98}, {"member": "Hf0.5Zr0.5O2", "note": "A film that we count as having left this phase is 0.16 J/m² lower in r²SCAN+rVV10. Any faces with which it leaves its phase are passed over, so its faces needn't be those that it has at other thicknesses. It was cut through a plane of cations, which left at least one face grooved or stepped, with its outer plane only partly filled. Its layers here are equal groups of cations in order of their heights as cut, and one may span two planes.", "r²SCAN+rVV10": 3.92, "one-shot HSE06": 5.1}], "agreement": {"margin": 0.05, "one-shot HSE06 against r²SCAN+rVV10": {"on_each_member's_sign": {"agree": 3, "disagree": 0}, "on_each_pair's_order": {"agree": 3, "disagree": 0}, "mean_difference": 1.18, "mean_absolute_difference_as_percent_of_the_mean_size": 30.1, "mean_absolute_difference_in_changes_between_members_as_percent_of_their_mean_size": 3.4}}}, {"quantity": "the crystal's ionisation energy through the film's faces, as their mean, in eV", "methods_and_checks": ["Single points, in VASP unless another code is named, on r²SCAN+rVV10 structures that the learned potential PET-MAD searched, at 0 K with static nuclei. One-shot HSE06 is HSE06's energy and levels on r²SCAN+rVV10's orbitals, without self-consistency. The crystals' ionisation energies in HSE06, one-shot or self-consistent, against 9 from photoemission on oxides and GaN: 7% off on average (our mark is 10%), and 3 are too large in size; the changes between them are 71% off (mark 50%), and 24 of 27 go the right way. This missed our marks. A search with twice the effort, from another seed, found a lower form, by over 0.02 J/m², in 0 of 40 bare films that keep their phase. The largest gain was 0.00 J/m², or 0% of their mean surface energy. The records give the forms so found, but a film with no such start may have missed as much. One-shot gaps are wider than self-consistent ones by 10% in TiO2, 32% in CeO2, and within 5% of them in our other compounds that had both."], "members": [{"member": "HfO2", "note": "A film that we count as having left this phase is 0.16 J/m² lower in r²SCAN+rVV10. Any faces with which it leaves its phase are passed over, so its faces needn't be those that it has at other thicknesses. It was cut through a plane of cations, which left at least one face grooved or stepped, with its outer plane only partly filled. Its layers here are equal groups of cations in order of their heights as cut, and one may span two planes.", "r²SCAN+rVV10": 7.79, "one-shot HSE06": 8.55}, {"member": "ZrO2", "note": "A film that we count as having left this phase is 0.16 J/m² lower in r²SCAN+rVV10. Any faces with which it leaves its phase are passed over, so its faces needn't be those that it has at other thicknesses. It was cut through a plane of cations, which left at least one face grooved or stepped, with its outer plane only partly filled. Its layers here are equal groups of cations in order of their heights as cut, and one may span two planes.", "r²SCAN+rVV10": 7.57, "one-shot HSE06": 8.34}, {"member": "Hf0.5Zr0.5O2", "note": "A film that we count as having left this phase is 0.16 J/m² lower in r²SCAN+rVV10. Any faces with which it leaves its phase are passed over, so its faces needn't be those that it has at other thicknesses. It was cut through a plane of cations, which left at least one face grooved or stepped, with its outer plane only partly filled. Its layers here are equal groups of cations in order of their heights as cut, and one may span two planes.", "r²SCAN+rVV10": 7.67, "one-shot HSE06": 8.44}], "agreement": {"margin": 0.05, "one-shot HSE06 against r²SCAN+rVV10": {"on_each_member's_sign": {"agree": 3, "disagree": 0}, "on_each_pair's_order": {"agree": 3, "disagree": 0}, "mean_difference": 0.767, "mean_absolute_difference_as_percent_of_the_mean_size": 10.0, "mean_absolute_difference_in_changes_between_members_as_percent_of_their_mean_size": 4.5}}}, {"quantity": "the mean surface stress, in N/m", "methods_and_checks": ["Single points, in VASP unless another code is named, on r²SCAN+rVV10 structures that the learned potential PET-MAD searched, at 0 K with static nuclei. One-shot HSE06 is HSE06's energy and levels on r²SCAN+rVV10's orbitals, without self-consistency. It hasn't been checked against measurements. A search with twice the effort, from another seed, found a lower form, by over 0.02 J/m², in 0 of 40 bare films that keep their phase. The largest gain was 0.00 J/m², or 0% of their mean surface energy. The records give the forms so found, but a film with no such start may have missed as much."], "members": [{"member": "HfO2", "note": "A film that we count as having left this phase is 0.16 J/m² lower in r²SCAN+rVV10. Any faces with which it leaves its phase are passed over, so its faces needn't be those that it has at other thicknesses. It was cut through a plane of cations, which left at least one face grooved or stepped, with its outer plane only partly filled. Its layers here are equal groups of cations in order of their heights as cut, and one may span two planes.", "r²SCAN+rVV10": 0.85}, {"member": "ZrO2", "note": "A film that we count as having left this phase is 0.16 J/m² lower in r²SCAN+rVV10. Any faces with which it leaves its phase are passed over, so its faces needn't be those that it has at other thicknesses. It was cut through a plane of cations, which left at least one face grooved or stepped, with its outer plane only partly filled. Its layers here are equal groups of cations in order of their heights as cut, and one may span two planes.", "r²SCAN+rVV10": 0.76}, {"member": "Hf0.5Zr0.5O2", "note": "A film that we count as having left this phase is 0.16 J/m² lower in r²SCAN+rVV10. Any faces with which it leaves its phase are passed over, so its faces needn't be those that it has at other thicknesses. It was cut through a plane of cations, which left at least one face grooved or stepped, with its outer plane only partly filled. Its layers here are equal groups of cations in order of their heights as cut, and one may span two planes.", "r²SCAN+rVV10": 0.8}]}]}